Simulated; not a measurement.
{"reaction": "ScCp2Et → ScCp2 + Et", "what": "Loss of Et from bis(cyclopentadienyl)(ethyl)scandium as a radical, in the gas", "ligands": {"Cp": "cyclopentadienyl", "Et": "ethyl"}, "about": "Each species is calculated as one uncharged molecule in vacuum, in its lowest form found, whatever its form in a real solid, liquid or vapour. Molecules are chosen to fill series, and some have never been made.", "series": ["Loss of Et from MCp2Et as a radical, in the gas", "Loss of X from ScCp2X as a radical, in the gas", "Loss of Et from ScEtZ2 as a radical, in the gas"], "method": {"program": "The DFT code, in Gaussian basis sets, with all electrons and scalar relativity (X2C).", "structures": "Shapes, conformers and spins were searched with the learned potential OrbMol-v2. The lowest few of each spin were then relaxed in PBE0-D3(BJ), which also gave the harmonic vibrations. That used x2c-TZVPPall on C and H, and the energies' basis on other atoms.", "energies": "Single points on those structures, each with a search for lower electronic states, in x2c-TZVPPall (quadruple zeta from K on) with added diffuse functions, and with no counterpoise correction. Open shells are unrestricted, and so is a singlet where that lowers it. Each species has the spin that is lowest in ωB97M-V, which is the main method. ωB97M(2) is a double hybrid. Its second-order term can fail badly for a partly filled d shell, above all in the first row.", "CCSD(T)": "On restricted Hartree–Fock orbitals, in x2c-TZVPPall, plus MP2's change on going to x2c-QZVPPall with added diffuse functions. Hf to Hg instead have cc-pwCVTZ-PP and cc-pwCVQZ-PP, with core potentials. The valence is correlated, with any shells just under it, and the rest is frozen. It isn't extrapolated to a complete basis.", "thermal_terms": "An ideal gas at 1 bar, of rigid rotors with PBE0-D3(BJ)'s unscaled harmonic vibrations. The entropy of modes under about 100 cm⁻¹ is damped by Grimme's formula. Only one conformer counts, so entropies and free energies of floppy molecules are rough. All the methods share these terms, and the spin–orbit shift.", "charges_and_bond_orders": "Intrinsic charges and spin populations come from the DFT code's own form of intrinsic atomic orbitals, and bond orders are Wiberg–Mayer indices in similar orbitals.", "spin_orbit_coupling": "Only degenerate radicals' first-order lowering is counted, from their PBE0 orbitals, or for a free atom from the DFT code's built-in PBE atom."}, "check_against_measurements": "This reaction counts as unchecked, as the check had too few cases like it. On 30 measured transition metals' bond enthalpies (nearly all to F, Cl or methyl, and none of them to Zr or Hf), ωB97M-V is off by a mean of 18 kJ/mol (4.8%), and passes the marks that were set beforehand.", "check_of_the_search": "Of 139 random reactions that were searched again, with 2.5 times the effort and other random starts, 0 of 263 species and 2 of 32 saddles came out over 4 kJ/mol lower. The largest fall in a barrier was 41 kJ/mol (13%). The reaction enthalpies moved by a mean of 0.1 kJ/mol (0.04%). That leaves out 1 whose repeat hadn't ended.", "products_less_reactants": {"enthalpy_at_298_K_kJ_per_mol": {"ωB97M-V": 244.6, "PBE0-D3(BJ)": 234.4, "r²SCAN-D4": 233.4, "ωB97M(2)": 258.8, "CCSD(T)": 261.0}, "agreement": "The 5 values agree on its sign. They span 28 kJ/mol, or 11% of ωB97M-V's.", "its_parts_kJ_per_mol": {"ωB97M-V electronic energy": 257.9, "spin–orbit shift": -0.6, "PBE0-D3(BJ) zero-point energy": -18.9, "heating to 298 K": 6.3}, "PBE0-D3(BJ)_entropy_at_298_K_J_per_mol_K": 207, "ωB97M-V_Gibbs_energy_at_1_bar_kJ_per_mol": {"298 K": 183, "500 K": 143, "700 K": 104}, "D3(BJ)_dispersion's_part_of_PBE0's_value_kJ_per_mol": 23.8}, "the_broken_bond_in_PBE0-D3(BJ)": {"ligand": "Et", "distances_Å": {"Sc–C": 2.206}, "bond_order": 0.7, "relaxed_force_constant_N_per_m": 153, "ligand's_intrinsic_charge_e": -0.38, "ligand's_Bader_charge_e": -0.57, "electronic_energy_to_part_the_unrelaxed_fragments_kJ_per_mol": 301, "their_relaxation_afterwards_kJ_per_mol": {"the rest": -18, "the ligand": -35}}, "ceilings_on_the_rate": {"method": "A rough ceiling, as no path was searched: the equilibrium constant, times the rate at which the two products would rejoin if every collision of hard spheres 5 Å across did so, and at most kT/h. A barrier to rejoining, a change of spin or the need to line up makes the real rate lower, perhaps by powers of ten. It's the forward rate alone, in the high-pressure limit, so a small molecule at a reactor's pressure can be far slower, and a surface far faster. The rates aren't checked against measurements, and an error of 10 kJ/mol changes one 8-fold at 300 °C. The methods share their entropies, whose error can be tenfold too, and isn't in the spread.", "200 °C": {"log10_of_the_rate_per_s": {"ωB97M-V": -6.5, "PBE0-D3(BJ)": -5.3, "r²SCAN-D4": -5.2, "ωB97M(2)": -8.0, "CCSD(T)": -8.3}, "spread_across_methods_in_powers_of_ten": 3.0, "in_ωB97M-V": {"set_by": "the products' parting", "ΔH_kJ_per_mol": 244, "log10_of_the_prefactor_of_exp(−ΔH/RT)_per_s": 20.5}}, "300 °C": {"log10_of_the_rate_per_s": {"ωB97M-V": -1.9, "PBE0-D3(BJ)": -0.9, "r²SCAN-D4": -0.8, "ωB97M(2)": -3.2, "CCSD(T)": -3.3}, "spread_across_methods_in_powers_of_ten": 2.5, "in_ωB97M-V": {"set_by": "the products' parting", "ΔH_kJ_per_mol": 244, "log10_of_the_prefactor_of_exp(−ΔH/RT)_per_s": 20.4}}, "400 °C": {"log10_of_the_rate_per_s": {"ωB97M-V": 1.4, "PBE0-D3(BJ)": 2.2, "r²SCAN-D4": 2.2, "ωB97M(2)": 0.3, "CCSD(T)": 0.1}, "spread_across_methods_in_powers_of_ten": 2.1, "in_ωB97M-V": {"set_by": "the products' parting", "ΔH_kJ_per_mol": 243, "log10_of_the_prefactor_of_exp(−ΔH/RT)_per_s": 20.2}}}, "species": [{"species": "ScCp2Et", "name": "bis(cyclopentadienyl)(ethyl)scandium", "formula": "C12H15Sc", "spin": "singlet", "starts_relaxed": {"by the learned potential": 32, "by DFT, until clearly higher": 1}, "in_PBE0-D3(BJ)": {"bonds_to_the_centre": [{"ligand": "Cp", "count": 1, "binds": "by 5 of its 5 possible donor atoms", "distances_Å": {"Sc–C": [2.46, 2.465, 2.475, 2.485, 2.491]}, "sum_of_those_bonds'_orders": 1.01, "ligand's_intrinsic_charge_e": -0.43}, {"ligand": "Cp", "count": 1, "binds": "by 5 of its 5 possible donor atoms", "distances_Å": {"Sc–C": [2.465, 2.474, 2.474, 2.476, 2.478]}, "sum_of_those_bonds'_orders": 1.02, "ligand's_intrinsic_charge_e": -0.43}, {"ligand": "Et", "count": 1, "distances_Å": {"Sc–C": 2.206}, "bond_order": 0.7, "relaxed_force_constant_N_per_m": 153, "ligand's_intrinsic_charge_e": -0.38}], "angles_degrees": {"C–Sc–Cp": [111, 112], "Cp–Sc–Cp": [137]}, "centre's_charge_e": {"intrinsic": 1.24, "Bader": 1.78}, "dipole_moment_D": 0.75, "highest_filled_level_eV": -5.87, "orbital_gap_eV": 4.79, "zero_point_energy_kJ_per_mol": 609.7, "entropy_at_298_K_J_per_mol_K": 471, "strongest_harmonic_infrared_bands_[cm⁻¹,km/mol]": [[393, 36], [803, 258], [807, 131], [1041, 61], [2637, 110]], "atoms_Å": "Sc 0.000 0.000 0.000; C 1.018 -2.139 0.750; C 0.912 -1.332 1.897; C -0.460 -1.123 2.157; C -1.199 -1.803 1.168; C -0.284 -2.430 0.296; H 1.940 -2.459 0.287; H 1.735 -0.932 2.467; H -0.870 -0.551 2.977; H -2.275 -1.838 1.092; H -0.538 -3.030 -0.565; C -1.805 -0.251 -1.680; C -2.169 0.829 -0.854; C -1.233 1.868 -1.059; C -0.287 1.424 -2.002; C -0.636 0.109 -2.379; H -2.320 -1.196 -1.749; H -3.020 0.862 -0.190; H -1.245 2.835 -0.580; H 0.556 1.987 -2.369; H -0.105 -0.509 -3.089; C 1.157 1.909 1.269; C 1.894 1.110 0.216; H 1.065 2.971 1.036; H 0.075 1.603 1.423; H 1.571 1.808 2.274; H 2.740 0.564 0.627; H 2.234 1.733 -0.609"}}, {"species": "ScCp2", "name": "bis(cyclopentadienyl)scandium", "formula": "C10H10Sc", "spin": "doublet", "⟨S²⟩_in_ωB97M-V": 0.751, "starts_relaxed": {"by the learned potential": 32, "by DFT, until clearly higher": 2}, "in_PBE0-D3(BJ)": {"bonds_to_the_centre": [{"ligand": "Cp", "count": 2, "binds": "by 5 of its 5 possible donor atoms", "distances_Å": {"Sc–C": [2.399, 2.401, 2.453, 2.457, 2.49]}, "sum_of_those_bonds'_orders": 1.05, "ligand's_intrinsic_charge_e": -0.58}], "angles_degrees": {"Cp–Sc–Cp": [179]}, "centre's_charge_e": {"intrinsic": 1.16, "Bader": 1.52}, "centre's_intrinsic_spin_population": 0.86, "dipole_moment_D": 0.36, "highest_filled_level_eV": -3.63, "orbital_gap_eV": 2.68, "zero_point_energy_kJ_per_mol": 435.0, "entropy_at_298_K_J_per_mol_K": 422, "strongest_harmonic_infrared_bands_[cm⁻¹,km/mol]": [[394, 21], [748, 80], [790, 176], [1004, 65], [1029, 53]], "atoms_Å": "Sc 0.000 0.000 0.000; C -1.691 0.811 1.496; C -2.271 -0.244 0.739; C -1.635 -1.451 1.122; C -0.672 -1.145 2.106; C -0.701 0.245 2.338; H -1.988 1.849 1.474; H -3.087 -0.151 0.038; H -1.858 -2.436 0.740; H -0.018 -1.855 2.593; H -0.088 0.781 3.047; C 0.988 1.532 -1.558; C 2.082 0.999 -0.831; C 2.183 -0.373 -1.136; C 1.160 -0.701 -2.049; C 0.415 0.475 -2.316; H 0.682 2.568 -1.576; H 2.735 1.550 -0.170; H 2.915 -1.058 -0.733; H 0.986 -1.676 -2.480; H -0.405 0.562 -3.012"}}, {"species": "Et", "name": "ethyl radical", "formula": "C2H5", "smiles": "[CH2]C", "spin": "doublet", "⟨S²⟩_in_ωB97M-V": 0.753}], "run_times": ["search over shapes, conformers and spins, with the learned potential OrbMol-v2, 3 runs (7 to 28 atoms): 14 to 230 s each on 4 vCPUs (AMD EPYC, Intel Xeon).", "PBE0-D3(BJ) relaxations and vibrations, in the DFT code (28 atoms): 242 s on 16 vCPUs (AMD EPYC).", "single points in four functionals, with PBE0's charges and bond orders, in the DFT code (28 atoms): 195 s on 16 vCPUs (AMD EPYC).", "PBE0-D3(BJ) relaxations and vibrations, in the DFT code (21 atoms): 555 s on 8 vCPUs (AMD EPYC).", "single points in four functionals, with PBE0's charges and bond orders, in the DFT code (21 atoms): 391 s on 8 vCPUs (AMD EPYC).", "PBE0-D3(BJ) relaxations and vibrations, in the DFT code (7 atoms): 20 s on 4 vCPUs (AMD EPYC).", "single points in four functionals, with PBE0's charges and bond orders, in the DFT code (7 atoms): 19 s on 4 vCPUs (AMD EPYC).", "CCSD(T) in a triple-zeta basis, and MP2 in a quadruple-zeta one, in the DFT code, 2 runs (21 to 28 atoms): 55 to 139 s each on one H200.", "CCSD(T) in a triple-zeta basis, and MP2 in a quadruple-zeta one, in the DFT code (7 atoms): 9 s on 4 vCPUs (AMD EPYC).", "PBE0-D3(BJ) single points of the two unrelaxed fragments, in the DFT code (21 atoms): 35 s on 8 vCPUs (AMD EPYC)."]}